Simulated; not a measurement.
{"formula": "SrCa2Sn3Te6", "space_group": "C2/m", "property": "Bader charges", "method": {"name": "r²SCAN+rVV10, with Bader's analysis of the density", "program": "our DFT code", "known_error": "In our tests on over 100 crystals, our DFT code's and VASP's mean charges of an element differed by 0.01 e in the median, and by about 0.3 e at most, in perchlorates, where our DFT code's match a calculation with all the electrons."}, "notes": ["A Bader charge is not an oxidation state: in a salt it's usually smaller, and in an alloy it also counts how the atoms share the space.", "Our own script averages the atoms' charges, and gives any maximum of the density on a bond between two like atoms of a non-metal or metalloid to those atoms.", "The values leave out spin–orbit coupling.", "The remaining notes are on the crystal's structure and ground state.", "The gap in r²SCAN+rVV10 is typically 20 to 30% too narrow, by our tests.", "With spin–orbit coupling a gap in r²SCAN+rVV10 is usually too narrow, so it needn't be nearer the real one than the gap without."], "values": {"mean_charges_e": {"Sr": 1.44, "Ca": 1.46, "Sn": 0.79, "Te": -1.12}, "mean_basin_volumes_Å3": {"Sr": 20.2, "Ca": 15.2, "Sn": 25.8, "Te": 45.1}}, "structure": {"cell": {"a": 19.835, "b": 4.532, "c": 9.125, "beta": 103.71}, "sites": [["Sr", "2a", 0, 0, 0], ["Ca", "4i", 0.3321, 0, 0.6644], ["Sn", "2c", 0, 0, 0.5], ["Sn", "4i", 0.3328, 0, 0.168], ["Te", "4i", 0.1669, 0, 0.5839], ["Te", "4i", 0.1708, 0, 0.088], ["Te", "4i", 0.4974, 0, 0.7406]], "relaxed_in": "r²SCAN+rVV10", "starting_structure": "a calculated one from the Alexandria database"}, "ground_state": {"method": "r²SCAN+rVV10", "program": "our DFT code", "energy_above_hull_meV_per_atom": 58, "magnetic_order": "none"}, "run_times": {"this_property": ["Our DFT code, r²SCAN+rVV10 single point with Bader charges (12 atoms, 96 k-points): 18 s on 16 vCPUs (AMD EPYC)."]}}